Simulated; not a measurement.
{"formula": "ScAgZn4", "space_group": "F-43m", "property": "Bader charges", "method": {"name": "r²SCAN, with Bader's analysis of the density", "program": "our DFT code", "known_error": "In our tests on over 100 crystals, our DFT code's and VASP's mean charges of an element differed by 0.01 e in the median, and by about 0.3 e at most, in perchlorates, where our DFT code's match a calculation with all the electrons."}, "notes": ["A Bader charge is not an oxidation state: in a salt it's usually smaller, and in an alloy it also counts how the atoms share the space.", "Our own script averages the atoms' charges, and gives any maximum of the density on a bond between two like atoms of a non-metal or metalloid to those atoms.", "Electrons between the atoms, as in an electride, count as an atom's unless the density has a maximum there."], "structure": {"cell": {"a": 7.244}, "sites": [["Sc", "4a", 0, 0, 0], ["Ag", "4c", 0.25, 0.25, 0.25], ["Zn", "16e", 0.6255, 0.6255, 0.6255]], "relaxed_in": "r²SCAN", "starting_structure": "a calculated one from the Alexandria database"}, "values": {"mean_charges_e": {"Sc": 1.52, "Ag": -0.35, "Zn": -0.29}, "mean_basin_volumes_Å3": {"Sc": 11.9, "Ag": 20.2, "Zn": 15.7}}, "ground_state": {"method": "r²SCAN", "program": "our DFT code", "energy_above_hull_meV_per_atom": 67, "magnetic_order": "none"}, "run_times": {"this_property": ["Our DFT code, r²SCAN single point with Bader charges (6 atoms, 1,024 k-points): 15 s on 4 vCPUs (Intel Xeon)."]}}